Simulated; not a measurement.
{"formula": "LaCuTeS", "space_group": "P2_1/c", "property": "point defect", "of": {"defect": "F on S's site"}, "method": {"name": "r²SCAN supercell at one k-point, searched from several starting structures in PBEsol, corrected for its size, and set against HSE06's band edges", "program": "VASP 6.6.1, with our DFT code for the band edges and the permittivity, and pydefect 0.10.1 for the correction", "known_error": "Twenty donors' levels were 0.15 eV from measured ones on average, but the seven deeper than 0.1 eV were 0.4 off and the worst 1.4; formation energies were 0.5 eV off for Schottky and Frenkel pairs, nearly all in halides, and a like calculation of neutral oxygen vacancies was 0.8 eV off."}, "notes": ["Charges from +1 to −1 were calculated, in a supercell of 48 atoms whose images lie 10.2 Å apart. There, at one mean-value k-point, away from Γ, VASP relaxed nine defect structures with PBEsol, and then, with r²SCAN, the best at each charge that the defect held. A relaxation stops, often at its first step in the second functional, once it is predicted to gain under 4 meV more in the first or 8 meV in the second, and that gain is counted. One that runs out of steps may have up to 50 meV left. The size correction (after Kumagai and Oba) uses a static permittivity of 20 to 26 by axis.", "F₂ is taken as no richer than at 1000 K and 1 bar, and all else is at 0 K.", "Only the nearest neighbours are listed, so longer bonds may be left out.", "The remaining notes are on the crystal's structure and ground state.", "r²SCAN puts Cu's and Ag's filled d levels too high, so such a compound's gap is typically 0.6 to 1.1 eV too narrow, and can close.", "With spin–orbit coupling a gap in r²SCAN is usually too narrow, so it needn't be nearer the real one than the gap without."], "caution": "Some of these results are doubtful; see the notes after them.", "structure": {"cell": {"a": 6.514, "b": 7.792, "c": 7.512, "beta": 94.69}, "sites": [["La", "4e", 0.1428, 0.0292, 0.2765], ["Cu", "4e", 0.4289, 0.6541, 0.4564], ["Te", "4e", 0.3805, 0.1088, 0.7228], ["S", "4e", 0.0948, 0.7277, 0.4999]], "relaxed_in": "r²SCAN", "starting_structure": "a measured one from the Crystallography Open Database"}, "values": {"host_band_gap_eV": 1.07, "stable_charges": [1, 0], "transition_levels": [{"charges": "+1/0", "above_valence_band_eV": 1.05, "below_conduction_band_eV": 0.01, "kind": "shallow donor"}], "formation_energy_with_fermi_level_at_valence_band_top_eV": {"+1": 0.93, "0": 1.98}, "formation_energy_with_fermi_level_in_mid_gap_eV": 1.46, "growth_for_these_energies": {"favours_the_defect": "most", "chemical_potentials_from_elements_at_0_K_eV": {"F": -4.58, "S": -1.36}, "in_equilibrium_with": ["elemental Cu", "solid Cu₇Te₄ from OQMD", "solid La₆Te₁₁ from our own calculations", "solid LaSF from the Materials Project"]}}, "ground_state": {"method": "r²SCAN", "program": "our DFT code", "energy_above_hull_meV_per_atom": 0, "magnetic_order": "none"}, "notes_on_the_results": {"notes": ["Aligned by the mean electrostatic potential, HSE06's valence-band top lies 0.37 eV below r²SCAN's, and its conduction-band bottom level with r²SCAN's, whose gap is 0.69 eV with the supercell's settings. These values leave out spin–orbit coupling, which narrows the ground state's gap by 0.14 eV. Unless it is said below, a deep level stays put while those edges move, so its depth changes by that edge's shift.", "The level (+1/0) is shallow: no deeper state of its electron was found by a search that began in PBEsol, and a hydrogen-like model with a calculated band mass of 0.43 free-electron masses binds it by roughly 0.012 eV.", "At a charge of +1, it has 2 La at 2.43 to 2.48 Å and 1 Cu at 2.94 Å, where S had 1 Cu at 2.30 Å and 4 La at 2.88 to 3.04 Å (of which 2 La are now 3.37 to 3.51 Å away), and lies 0.6 Å off the site.", "Much of the conduction-band bottom lies on La, whose 4f levels r²SCAN misplaces, so the defect's levels are less sure than usual. At a charge of −1 the extra electrons spread widely from each of the search's usual starting structures that settled in PBEsol, whose conduction band lies too low. So three distorted starting structures were relaxed again at a k-point where that band lies 0.36 eV higher. None gave a settled structure with those electrons localised in the gap. A DX centre isn't ruled out."]}, "run_times": {"this_property": ["Our DFT code, r²SCAN single point (16 atoms, 24 k-points): 17 s on 4 vCPUs (AMD EPYC).", "Our DFT code, HSE06 single point, 2 runs (16 atoms, 48 k-points): 2.9 min each on 32 vCPUs (AMD EPYC).", "Our DFT code, r²SCAN single point with band energies (16 atoms, 54 k-points, bands at 4 k-points): 23 s on 4 vCPUs (AMD EPYC).", "Our DFT code, r²SCAN DFPT Γ-point phonons, permittivity and Born charges with their ground state (16 atoms, 112 k-points, further k-points of its own for the field's response): 10 min on 16 vCPUs (AMD EPYC).", "pydefect, finite-size charge corrections, 8 runs: 2 to 3 s each on 4 vCPUs (AMD EPYC), summing to 21 s.", "Its runs, timed or not, include those on the perfect crystal, and any on an element, but not those behind its hull of competing phases."]}}